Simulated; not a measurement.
{"material": "amorphous Si₀.₇Zn₀.₃O₁.₇ on monolayer WS₂", "family": "amorphous insulators on monolayer channels", "design": {"channel": "WS2", "host": "Si", "guest": "Zn", "share": 0.3, "nitrogen": 0}, "what": "one periodic stack of amorphous Si₀.₇Zn₀.₃O₁.₇ and monolayer WS₂, with two interfaces", "formula": "W12Zn15H8O89S24Si35", "method": "A stack is periodic, with one perfect trigonal prismatic sheet of 12 formula units between the two faces of a film of the insulator. The film was melted and quenched alone by the learned potential PET-MAD, with every mass set to 25 u, and four hydrogens on each face, which extra anions balance (two H₂O in an oxide). Restraints kept it within 21 Å, the anions apart, and each hydrogen on an anion near its face. That potential, with D3's dispersion, laid the sheet on the film and set the stack's height. Then r²SCAN+rVV10 relaxed its atoms for up to about eight steps at Γ, and r²SCAN at one other k-point lined up the sheet and the film's middle by the potentials at their atoms. The insulator's edges are medians over 6 cells of the glass alone, which PET-MAD quenched and r²SCAN relaxed. They are from PBE0 with 1/ε∞ of exact exchange, in one snapshot of PET-MAD's zero-point and 300 K vibrations. The sheet is cut from the 2H crystal, as r²SCAN+rVV10 relaxes that. Its edges are the free sheet's in HSE06, each moved as spin–orbit coupling moves r²SCAN's. The code is our DFT code, but for the crystal, the spin–orbit shifts and the glass's ε∞, which are VASP's.", "check_against_measurements": {"summary": "This method failed its check, against 20 barriers for holes by photoemission on MoS₂ and WS₂ of one or more layers. A change of insulator was 1.31 eV off (root mean square), where 0.5 was allowed and predicting no change gives 1.28. The values were 1.0 eV off, and the worst, one each of TiO₂ and ZnO, 2.5 eV. Three changes of channel on silica were 0.95 eV off, against 0.57. Six conduction edges by internal photoemission were from 0.4 eV too low to 1.4 eV too high. These figures are from before hydrogen was tethered to the anions in the melt. The channel's gap, which the barrier for electrons subtracts, is unchecked, as are the density, the permittivity and the bonds.", "properties": {}}, "caveats": ["The barriers rest on the dipoles of the film's faces, which the potential and the assumed amount of hydrogen set, and the standard errors leave that out. The potential feels no long-range field, and nothing keeps a film unpolarised. So a stack's barriers are for the film's middle, between faces whose own can differ by 2 eV. An insulator that is grown on a sheet may meet it quite differently, and its screening of the sheet's gap isn't included.", "A stack has a gap if r²SCAN gives it over 0.3 eV at its one k-point. The others are averaged in, and the mean is unsound if they are the majority.", "By our own rule, a cell is partly crystallised if its cations' strongest Bragg peak is over half a perfect crystal's. Glassy ones have 0.15 to 0.4 of it, and some lie between.", "The hybrid's gaps of these glasses can miss those of real films by about 2 eV either way. Silica's is 9.9 eV against a measured 8.9 (Afanas'ev and Stesmans, 2000).", "The quick quench leaves defects in some films, such as molecules of water, or silicon with under four anions."], "against_photoemission": "This very pair wasn't compared. In the check's SiO₂ on monolayer WS₂, the barrier for holes is 0.97 eV above one group's measured value. In the check's SiO₂ on multilayer WS₂, the insulator's conduction edge over the channel's valence edge is 0.59 eV above one group's measured value, and the barrier for holes is 0.85 eV above one group's measured value. This design may miss by another amount.", "this_stack": {"electron_barrier_ev": 2.362, "hole_barrier_ev": 3.148, "r2scan_gap_at_one_k_point_ev": 2.472}, "mean_of_all_stacks": {"electron_barrier_ev": 1.746, "hole_barrier_ev": 3.765, "percent_with_a_gap": 100.0}, "partly_crystallised": false, "strongest_bragg_peak_of_the_cations": 0.184, "closest_pair_across_without_hydrogen": {"atoms": "S–O", "angstrom": 2.95}, "hydrogens_on_no_anion": 0, "oxygens_with_two_or_more_hydrogens": 0, "silicons_with_under_four_anions": 0, "quench_ps": 15.3, "structure_from_learned_potential": {"lattice_angstrom": [[10.97, 0.0, 0.0], [-5.485, 9.5, 0.0], [0.0, 0.0, 27.693]], "sites_fractional": [["W", 0.1853, 0.6754, 0.0525], ["S", 0.8522, 0.3434, 0.9972], ["S", 0.8535, 0.3437, 0.1102], ["W", 0.3528, 0.0111, 0.0531], ["S", 0.0188, 0.6762, 0.9967], ["S", 0.0208, 0.6771, 0.1099], ["W", 0.1851, 0.1752, 0.053], ["S", 0.8537, 0.8436, 0.9966], ["S", 0.8526, 0.8435, 0.1096], ["W", 0.3529, 0.5101, 0.0527], ["S", 0.0191, 0.1765, 0.9966], ["S", 0.0194, 0.1766, 0.1096], ["W", 0.5215, 0.843, 0.0522], ["S", 0.186, 0.5093, 0.9964], ["S", 0.1873, 0.5109, 0.1093], ["W", 0.52, 0.343, 0.0537], ["S", 0.1865, 0.0095, 0.9966], ["S", 0.1864, 0.0101, 0.1097], ["W", 0.6866, 0.6772, 0.0529], ["S", 0.3538, 0.3427, 0.9968], ["S", 0.3519, 0.3424, 0.1087], ["W", 0.8534, 0.0101, 0.0532], ["S", 0.52, 0.6757, 0.996], ["S", 0.5198, 0.6772, 0.1087], ["W", 0.6865, 0.1772, 0.0539], ["S", 0.3532, 0.844, 0.9964], ["S", 0.3549, 0.8428, 0.1073], ["W", 0.8535, 0.5101, 0.0538], ["S", 0.5208, 0.1781, 0.9982], ["S", 0.5191, 0.1762, 0.1103], ["W", 0.0202, 0.8435, 0.0533], ["S", 0.6865, 0.5095, 0.9974], ["S", 0.6862, 0.511, 0.1097], ["W", 0.0197, 0.3433, 0.0533], ["S", 0.6875, 0.0124, 0.997], ["S", 0.6859, 0.0088, 0.1094], ["Zn", 0.0708, 0.6751, 0.2408], ["O", 0.6088, 0.8872, 0.6235], ["O", 0.6366, 0.2007, 0.377], ["Si", 0.3796, 0.2721, 0.7872], ["Si", 0.3567, 0.9376, 0.2455], ["O", 0.9443, 0.9563, 0.6496], ["O", 0.2184, 0.1425, 0.784], ["O", 0.4949, 0.6858, 0.5433], ["O", 0.8569, 0.7853, 0.5107], ["Si", 0.7623, 0.556, 0.841], ["O", 0.7706, 0.0303, 0.2313], ["O", 0.7604, 0.3156, 0.7193], ["O", 0.6207, 0.5208, 0.5802], ["Si", 0.4135, 0.5202, 0.2601], ["O", 0.3616, 0.3174, 0.6004], ["Zn", 0.8143, 0.7168, 0.405], ["Si", 0.2007, 0.8264, 0.629], ["O", 0.7368, 0.9007, 0.8042], ["O", 0.8233, 0.6543, 0.3036], ["Si", 0.4262, 0.7774, 0.3098], ["Si", 0.6786, 0.1875, 0.4325], ["O", 0.233, 0.4652, 0.5331], ["O", 0.4456, 0.579, 0.6661], ["O", 0.3879, 0.7044, 0.3638], ["Si", 0.49, 0.1291, 0.5187], ["O", 0.0663, 0.0354, 0.5368], ["O", 0.6813, 0.0378, 0.4361], ["O", 0.6156, 0.4452, 0.6701], ["O", 0.9871, 0.4862, 0.2473], ["O", 0.1105, 0.8311, 0.5061], ["O", 0.0404, 0.3384, 0.7697], ["Zn", 0.195, 0.314, 0.5716], ["Si", 0.3872, 0.5457, 0.5091], ["O", 0.3961, 0.5953, 0.4546], ["O", 0.2235, 0.4249, 0.3731], ["O", 0.8734, 0.3957, 0.3365], ["Zn", 0.8368, 0.856, 0.8571], ["O", 0.776, 0.4848, 0.7913], ["Zn", 0.0684, 0.1228, 0.6825], ["O", 0.826, 0.3135, 0.4485], ["Si", 0.9759, 0.0222, 0.3428], ["Zn", 0.9591, 0.492, 0.4346], ["O", 0.2579, 0.9953, 0.8525], ["O", 0.8181, 0.1803, 0.6519], ["O", 0.464, 0.8082, 0.7062], ["O", 0.4502, 0.322, 0.7357], ["Si", 0.7062, 0.2865, 0.3287], ["Zn", 0.5454, 0.6795, 0.6092], ["O", 0.3076, 0.3786, 0.2896], ["Si", 0.6476, 0.0271, 0.2633], ["O", 0.1145, 0.6735, 0.6036], ["Zn", 0.5854, 0.8961, 0.8433], ["O", 0.389, 0.496, 0.2027], ["O", 0.7099, 0.8142, 0.4178], ["Si", 0.4283, 0.6486, 0.7155], ["O", 0.8816, 0.7107, 0.8557], ["Si", 0.965, 0.5503, 0.5853], ["O", 0.3293, 0.0683, 0.2479], ["O", 0.5465, 0.168, 0.4639], ["O", 0.5703, 0.5605, 0.276], ["Zn", 0.9187, 0.4409, 0.7635], ["Si", 0.4835, 0.5627, 0.8135], ["O", 0.1575, 0.8403, 0.6835], ["O", 0.4778, 0.972, 0.8247], ["Si", 0.946, 0.8155, 0.301], ["O", 0.9014, 0.7385, 0.7115], ["O", 0.6894, 0.1776, 0.2866], ["O", 0.3597, 0.8581, 0.6276], ["O", 0.6896, 0.8666, 0.8953], ["O", 0.9553, 0.3986, 0.5881], ["Zn", 0.5252, 0.6488, 0.4064], ["O", 0.1389, 0.5747, 0.3272], ["O", 0.4713, 0.2178, 0.8163], ["O", 0.4409, 0.659, 0.848], ["O", 0.9114, 0.0225, 0.4631], ["O", 0.3342, 0.852, 0.296], ["Si", 0.4311, 0.0741, 0.8477], ["O", 0.5233, 0.0186, 0.5422], ["Si", 0.1418, 0.4032, 0.7221], ["O", 0.5896, 0.9021, 0.305], ["O", 0.185, 0.9387, 0.5954], ["O", 0.3603, 0.3969, 0.8129], ["O", 0.4433, 0.429, 0.5122], ["O", 0.9063, 0.6455, 0.4439], ["Si", 0.0548, 0.7614, 0.7303], ["Zn", 0.4057, 0.3777, 0.6716], ["Si", 0.9485, 0.7091, 0.498], ["O", 0.1483, 0.5963, 0.4222], ["Zn", 0.6533, 0.4087, 0.7353], ["Zn", 0.0501, 0.1787, 0.7968], ["O", 0.9786, 0.875, 0.3595], ["O", 0.0242, 0.0192, 0.8409], ["Si", 0.1774, 0.3205, 0.3268], ["Si", 0.6601, 0.5379, 0.3174], ["Zn", 0.5783, 0.8875, 0.5415], ["O", 0.6369, 0.3812, 0.313], ["Si", 0.4992, 0.907, 0.6585], ["O", 0.5525, 0.2742, 0.5505], ["O", 0.9222, 0.5776, 0.5322], ["O", 0.2476, 0.8118, 0.2075], ["O", 0.0421, 0.313, 0.2999], ["O", 0.7381, 0.44, 0.884], ["Si", 0.9049, 0.9529, 0.5154], ["O", 0.6175, 0.5649, 0.8364], ["O", 0.0683, 0.8293, 0.2677], ["Si", 0.1749, 0.9725, 0.5391], ["O", 0.7294, 0.8424, 0.7101], ["Si", 0.788, 0.983, 0.4234], ["O", 0.8536, 0.5449, 0.6242], ["Si", 0.7858, 0.9642, 0.7515], ["O", 0.2676, 0.5576, 0.7338], ["Si", 0.4878, 0.3753, 0.5595], ["Si", 0.142, 0.9909, 0.8154], ["O", 0.5078, 0.1363, 0.8997], ["Si", 0.0069, 0.4415, 0.3002], ["O", 0.9166, 0.9484, 0.2891], ["O", 0.9548, 0.0508, 0.7434], ["Si", 0.8385, 0.8151, 0.6795], ["Si", 0.7138, 0.1641, 0.6988], ["O", 0.0386, 0.2196, 0.6141], ["O", 0.515, 0.9897, 0.2268], ["O", 0.5151, 0.6329, 0.7607], ["O", 0.7285, 0.0713, 0.7408], ["Zn", 0.8202, 0.0132, 0.6151], ["O", 0.743, 0.7092, 0.6364], ["O", 0.7919, 0.9674, 0.5481], ["O", 0.0993, 0.8722, 0.775], ["O", 0.5592, 0.069, 0.6756], ["O", 0.8711, 0.0544, 0.3727], ["O", 0.2043, 0.3035, 0.7028], ["O", 0.0507, 0.6212, 0.7438], ["O", 0.0482, 0.4123, 0.6776], ["Si", 0.9695, 0.3119, 0.6322], ["O", 0.1309, 0.1588, 0.3406], ["Si", 0.2213, 0.5743, 0.3773], ["O", 0.3228, 0.0824, 0.5165], ["O", 0.3922, 0.6532, 0.2713], ["O", 0.6347, 0.5781, 0.371], ["Si", 0.7105, 0.5469, 0.6289], ["H", 0.3751, 0.4093, 0.189], ["H", 0.2854, 0.8036, 0.1765], ["H", 0.2338, 0.0393, 0.2573], ["H", 0.8342, 0.0059, 0.2476], ["H", 0.5786, 0.2355, 0.8978], ["H", 0.4576, 0.6521, 0.882], ["H", 0.7141, 0.9249, 0.9236], ["H", 0.7737, 0.4854, 0.9146]]}, "structure_after_r2scan": {"lattice_angstrom": [[10.97, 0.0, 0.0], [-5.485, 9.5, 0.0], [0.0, 0.0, 27.693]], "sites_fractional": [["W", 0.255, 0.6699, 0.0536], ["S", 0.9212, 0.3358, 0.9978], ["S", 0.9236, 0.3375, 0.1116], ["W", 0.4225, 0.0041, 0.0544], ["S", 0.0879, 0.6699, 0.9973], ["S", 0.0879, 0.6691, 0.1105], ["W", 0.2555, 0.1698, 0.0541], ["S", 0.9219, 0.8371, 0.9978], ["S", 0.9229, 0.8368, 0.1115], ["W", 0.4224, 0.5039, 0.0545], ["S", 0.0886, 0.1695, 0.9976], ["S", 0.0899, 0.171, 0.1111], ["W", 0.5892, 0.836, 0.0547], ["S", 0.2558, 0.5032, 0.9972], ["S", 0.2544, 0.5041, 0.1103], ["W", 0.589, 0.3361, 0.0547], ["S", 0.2557, 0.0031, 0.9975], ["S", 0.2555, 0.0039, 0.1109], ["W", 0.7556, 0.6708, 0.0548], ["S", 0.4229, 0.3373, 0.9979], ["S", 0.4218, 0.3362, 0.1108], ["W", 0.9231, 0.0035, 0.0549], ["S", 0.5891, 0.6701, 0.9978], ["S", 0.5887, 0.6697, 0.1115], ["W", 0.756, 0.1708, 0.0555], ["S", 0.4235, 0.8376, 0.9976], ["S", 0.4215, 0.8358, 0.1105], ["W", 0.9223, 0.5027, 0.0544], ["S", 0.5909, 0.1703, 0.9984], ["S", 0.5884, 0.17, 0.1118], ["W", 0.0889, 0.837, 0.0543], ["S", 0.7556, 0.5038, 0.9986], ["S", 0.7559, 0.5035, 0.1113], ["W", 0.0887, 0.3366, 0.0541], ["S", 0.7564, 0.0049, 0.9992], ["S", 0.7558, 0.0028, 0.1116], ["Zn", 0.0638, 0.6758, 0.2416], ["O", 0.5906, 0.8893, 0.622], ["O", 0.6235, 0.2043, 0.3772], ["Si", 0.3599, 0.2749, 0.787], ["Si", 0.3478, 0.9351, 0.2438], ["O", 0.9265, 0.9602, 0.6493], ["O", 0.198, 0.1467, 0.7843], ["O", 0.4791, 0.6898, 0.5413], ["O", 0.8391, 0.7855, 0.51], ["Si", 0.7424, 0.5582, 0.8396], ["O", 0.7644, 0.0344, 0.2327], ["O", 0.7399, 0.3178, 0.7173], ["O", 0.5995, 0.5241, 0.5799], ["Si", 0.4035, 0.5181, 0.2602], ["O", 0.3417, 0.3195, 0.5998], ["Zn", 0.8002, 0.7185, 0.4051], ["Si", 0.1817, 0.8268, 0.6285], ["O", 0.7129, 0.9028, 0.8039], ["O", 0.8142, 0.655, 0.304], ["Si", 0.4139, 0.7739, 0.3082], ["Si", 0.6642, 0.1894, 0.4327], ["O", 0.2153, 0.4719, 0.5322], ["O", 0.4225, 0.5805, 0.6638], ["O", 0.374, 0.6997, 0.3619], ["Si", 0.4731, 0.1325, 0.5185], ["O", 0.0479, 0.0353, 0.5362], ["O", 0.6674, 0.0399, 0.4354], ["O", 0.5956, 0.4516, 0.6701], ["O", 0.9746, 0.4859, 0.246], ["O", 0.0937, 0.8323, 0.5058], ["O", 0.0206, 0.3428, 0.7694], ["Zn", 0.1786, 0.3228, 0.5716], ["Si", 0.3693, 0.5494, 0.5078], ["O", 0.3791, 0.596, 0.4528], ["O", 0.2034, 0.4225, 0.3738], ["O", 0.861, 0.3917, 0.3351], ["Zn", 0.8165, 0.8536, 0.8551], ["O", 0.7537, 0.4833, 0.7904], ["Zn", 0.0476, 0.1264, 0.683], ["O", 0.8113, 0.316, 0.4488], ["Si", 0.9636, 0.0221, 0.3427], ["Zn", 0.9463, 0.4935, 0.435], ["O", 0.2341, 0.9953, 0.8525], ["O", 0.8003, 0.1808, 0.6517], ["O", 0.4462, 0.8116, 0.7047], ["O", 0.4289, 0.3196, 0.735], ["Si", 0.693, 0.2857, 0.3282], ["Zn", 0.5259, 0.6811, 0.6075], ["O", 0.3008, 0.3816, 0.2925], ["Si", 0.6366, 0.0249, 0.2634], ["O", 0.0932, 0.6731, 0.6039], ["Zn", 0.5717, 0.9015, 0.8478], ["O", 0.3788, 0.4831, 0.2035], ["O", 0.6933, 0.8144, 0.4163], ["Si", 0.4087, 0.6509, 0.7135], ["O", 0.8662, 0.7117, 0.8532], ["Si", 0.9442, 0.5504, 0.5851], ["O", 0.3184, 0.0644, 0.2446], ["O", 0.5317, 0.1697, 0.4638], ["O", 0.5618, 0.5653, 0.2764], ["Zn", 0.8975, 0.4423, 0.7624], ["Si", 0.4665, 0.5685, 0.8108], ["O", 0.1403, 0.8419, 0.6831], ["O", 0.4793, 0.0002, 0.8442], ["Si", 0.9376, 0.816, 0.3015], ["O", 0.8832, 0.7415, 0.7105], ["O", 0.6711, 0.1729, 0.287], ["O", 0.3401, 0.8565, 0.626], ["O", 0.6759, 0.8621, 0.8963], ["O", 0.9339, 0.3983, 0.5876], ["Zn", 0.5101, 0.6469, 0.4053], ["O", 0.1255, 0.5737, 0.3256], ["O", 0.4498, 0.2211, 0.8172], ["O", 0.42, 0.6671, 0.8422], ["O", 0.8953, 0.021, 0.4618], ["O", 0.3242, 0.8511, 0.2948], ["Si", 0.407, 0.0901, 0.8556], ["O", 0.5077, 0.0238, 0.5429], ["Si", 0.1226, 0.407, 0.7219], ["O", 0.5781, 0.8975, 0.3043], ["O", 0.1666, 0.9395, 0.5949], ["O", 0.3434, 0.4029, 0.8116], ["O", 0.4231, 0.431, 0.5115], ["O", 0.8933, 0.648, 0.4433], ["Si", 0.0362, 0.7647, 0.7298], ["Zn", 0.3852, 0.3795, 0.6716], ["Si", 0.932, 0.7103, 0.4975], ["O", 0.1337, 0.6014, 0.4204], ["Zn", 0.6324, 0.41, 0.7347], ["Zn", 0.0286, 0.1814, 0.7965], ["O", 0.967, 0.8759, 0.36], ["O", 0.0014, 0.0201, 0.8398], ["Si", 0.1646, 0.3205, 0.3271], ["Si", 0.6505, 0.5395, 0.3174], ["Zn", 0.5601, 0.8909, 0.5412], ["O", 0.6265, 0.3827, 0.3122], ["Si", 0.4806, 0.9091, 0.6567], ["O", 0.5343, 0.2785, 0.5496], ["O", 0.9042, 0.5783, 0.5316], ["O", 0.2402, 0.8082, 0.2055], ["O", 0.0324, 0.3131, 0.298], ["O", 0.7118, 0.4429, 0.8833], ["Si", 0.8873, 0.9533, 0.5146], ["O", 0.6015, 0.5743, 0.8341], ["O", 0.0607, 0.8297, 0.2685], ["Si", 0.1574, 0.9739, 0.5387], ["O", 0.7104, 0.8452, 0.7095], ["Si", 0.7721, 0.9831, 0.4222], ["O", 0.831, 0.5444, 0.6232], ["Si", 0.7627, 0.9662, 0.7511], ["O", 0.249, 0.5619, 0.7329], ["Si", 0.4679, 0.378, 0.5591], ["Si", 0.1212, 0.9939, 0.8149], ["O", 0.4481, 0.17, 0.9081], ["Si", 0.9943, 0.4396, 0.2986], ["O", 0.9079, 0.9483, 0.2887], ["O", 0.9319, 0.0552, 0.7432], ["Si", 0.82, 0.8187, 0.6791], ["Si", 0.6929, 0.1656, 0.6975], ["O", 0.0218, 0.2236, 0.6137], ["O", 0.506, 0.9855, 0.2259], ["O", 0.4986, 0.6333, 0.7571], ["O", 0.7032, 0.0712, 0.7398], ["Zn", 0.8031, 0.0153, 0.6138], ["O", 0.7261, 0.7142, 0.6354], ["O", 0.7743, 0.969, 0.5469], ["O", 0.0813, 0.8779, 0.7736], ["O", 0.5393, 0.0715, 0.6731], ["O", 0.8559, 0.0532, 0.3714], ["O", 0.1848, 0.307, 0.7029], ["O", 0.0304, 0.6239, 0.7439], ["O", 0.0294, 0.4157, 0.6769], ["Si", 0.9507, 0.3137, 0.632], ["O", 0.118, 0.159, 0.3413], ["Si", 0.2063, 0.5742, 0.3764], ["O", 0.3054, 0.0842, 0.516], ["O", 0.3789, 0.6507, 0.2688], ["O", 0.6227, 0.578, 0.3711], ["Si", 0.6904, 0.5509, 0.6285], ["H", 0.3823, 0.4024, 0.1916], ["H", 0.2874, 0.7789, 0.1825], ["H", 0.2227, 0.0356, 0.2537], ["H", 0.8252, 0.0049, 0.2482], ["H", 0.5321, 0.2621, 0.9047], ["H", 0.3885, 0.637, 0.8748], ["H", 0.7095, 0.9218, 0.9243], ["H", 0.7537, 0.4878, 0.9135]]}, "definitions": "The barrier for holes is the channel's valence edge less the insulator's, and that for electrons is the insulator's conduction edge less the channel's. By our own rule, the glass's valence edge passes over one filled level for every 20 anions, which in oxides usually puts it 0.2 to 0.7 eV under the highest, and with nitrogen can put it further. Its conduction edge passes over up to as many empty levels that are spread over fewer than ten atoms.", "run_times": ["r²SCAN and HSE06 on the channel in our DFT code, 2 runs (3 to 12 atoms): 22 to 28 s each on 16 vCPUs (AMD EPYC, Intel Xeon).", "melt, quench and vibrations of the glass with PET-MAD, 6 runs (119 atoms): 2,493 to 3,565 s each on 4 vCPUs (AMD EPYC).", "r²SCAN relaxation of the glass in our DFT code, 6 runs (119 atoms): 314 to 859 s each on 16 vCPUs (AMD EPYC).", "levels of the glass in our DFT code, once with HSE06 and twice with dielectric-dependent PBE0, 6 runs (119 atoms): 268 to 503 s each on 16 vCPUs (AMD EPYC, Intel Xeon).", "melt and quench of the film with PET-MAD, 16 runs (147 atoms): 1,758 to 3,210 s each on 4 vCPUs (AMD EPYC).", "relaxation of the sheet on the film with PET-MAD and D3, 16 runs (183 atoms): 460 to 771 s each on 4 vCPUs (AMD EPYC).", "r²SCAN+rVV10 relaxation of the stack in our DFT code, 16 runs (183 atoms): 66 to 204 s each on 16 vCPUs (AMD EPYC, Intel Xeon)."]}